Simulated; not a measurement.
{"formula": "Sm3NiAlS7", "space_group": "P6_3", "property": "orbital make-up of the electronic states", "method": {"name": "r²SCAN, with Löwdin's projections of the states", "program": "our DFT code", "known_error": "In our tests on 61 crystals, our DFT code and VASP agreed within 0.05 eV on a centre and 1 point on a share nine times in ten, but another choice of orbitals often changes a share by 10 to 60% of itself, and typically moves a centre by 0.1 eV, or by 0.3 for an early metal's d and 0.7 for a metal's p."}, "notes": ["Our DFT code projects the states on free atoms' orbitals, made orthogonal by Löwdin's method, and our own script averages over energy, so counts and shares are approximate.", "A shell's centre is the mean energy of the middle 80% of its filled states, over all its element's atoms, and its marks are the means around their 10% and 90% points. Its count includes its share of the bonds, so a formally empty shell has one too.", "Energies are from the valence-band top, and states are counted down to −12 eV, or −17 for Sm 5d, Al 3p and S 3p. A shell may have gaps between its marks, so its centre is a mean and needn't be a level. Weight in a distant band can pull a mark far out, and the centre too.", "The shares of the highest filled and the lowest empty state are means over any states that are degenerate with them. Those within 0.3 eV can differ, since a flatter band nearby can outweigh that state.", "The rest of the states lies in shells that aren't named, such as most elements' outer s, or in no orbital, as between the atoms. Most metals' empty p shells aren't projected on, so their neighbours' counts and shares take in part of that weight.", "The d shell of Sm is wide enough to take in part of the neighbours' states, so its weight in the filled states can be too high.", "The remaining notes are on the crystal's structure and ground state.", "Sm is calculated as trivalent, with its 4f electrons held in the core, so their moment and levels are left out. Its PAW file is pslibrary's, regenerated with an added f projector that was set by agreement with VASP.", "Sm's empty 4f level may really lie below the conduction band, and narrow the gap.", "r²SCAN can choose the wrong magnetic order, or give one to a crystal that really has none."], "caution": "The crystal's structure or ground state is in some doubt; see the notes after the results.", "structure": {"cell": {"a": 9.74, "c": 6.185}, "sites": [["Sm", "6c", 0.1554, 0.3763, 0], ["Ni", "2a", 0, 0, 0.3268], ["Al", "2b", "1/3", "2/3", 0.4242], ["S", "2b", "1/3", "2/3", 0.784], ["S", "6c", 0.0976, 0.2287, 0.5879], ["S", "6c", 0.0922, 0.5691, 0.276]], "relaxed_in": "r²SCAN", "starting_structure": "a calculated one from the Materials Project"}, "values": {"filled_shells": {"Sm 5d": {"electrons_per_atom": 1.8, "centre_eV": null, "lower_mark_eV": null, "upper_mark_eV": -1.2}, "Ni 3d": {"electrons_per_atom": 8.5, "centre_eV": -2.2, "lower_mark_eV": -4.1, "upper_mark_eV": -0.8}, "Al 3p": {"electrons_per_atom": 1.6, "centre_eV": null, "lower_mark_eV": null, "upper_mark_eV": -2.0}, "S 3p": {"electrons_per_atom": 4.8, "centre_eV": -2.39, "lower_mark_eV": -4.4, "upper_mark_eV": -0.8}}, "shares_within_0.3_eV_of_the_valence_band_top_percent": {"S 3p": 73, "Ni 3d": 20, "Sm 5d": 4, "the rest": 3}, "shares_within_0.3_eV_of_the_conduction_band_bottom_percent": {"Ni 3d": 62, "S 3p": 24, "Sm 5d": 9, "the rest": 5}, "shares_of_the_highest_filled_state_percent": {"S 3p": 78, "Ni 3d": 16, "Sm 5d": 3, "the rest": 2}, "shares_of_the_lowest_empty_state_percent": {"Ni 3d": 63, "S 3p": 20, "Sm 5d": 10, "the rest": 6}}, "ground_state": {"method": "r²SCAN", "program": "our DFT code", "energy_above_hull_meV_per_atom": 0, "magnetic_order_without_4f_moments": "antiferromagnetic"}, "notes_on_the_results": {"notes": ["Part of Sm 5d lies far down, among the s bands, which pull its lower mark down to −11.7 eV, and can pull its centre too, which comes out at −3.63 eV, so neither is given as a value.", "Part of Al 3p lies far down, among the s bands, which pull its lower mark down to −12.2 eV, and can pull its centre too, which comes out at −6.65 eV, so neither is given as a value.", "The remaining notes are on the crystal's structure and ground state.", "Without a U, the gap in r²SCAN of a compound with moments on an open d shell can be several times too narrow."]}, "run_times": {"this_property": ["Our DFT code, r²SCAN single point with density of states (24 atoms, 36 k-points, 441-point k-mesh for the density of states, spin-polarised): 2.9 min on 16 vCPUs (AMD EPYC)."]}}